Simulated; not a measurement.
{"formula": "AuSn3", "space_group": "I-42m", "property": "electric field gradients and quadrupole couplings", "method": {"name": "r²SCAN", "program": "dft", "known_error": "These runs use's own PAW data, which differ from the ground state's."}, "notes": ["The gradients are for atoms at rest. Vzz is the tensor's principal value of largest size. A coupling is the size of eQVzz/h, for the isotope's tabulated quadrupole moment Q (Stone, IAEA, INDC(NDS)-0833, 2021). A site's number counts its element's sites in the structure's order.", "Spin–orbit coupling is left out, which can move the gradients at and beside Au and Sn. In our tests it moved some heavy elements' by next to nothing, and Bi's in Bi₂Se₃ by over half.", "The remaining notes are on the crystal's structure and ground state.", "r²SCAN puts grey tin, the reference for Sn, about 0.1 eV per atom too far below white tin, the metal (against the real difference in Mehl et al., arXiv:2010.07168). So a metal's formation energy can be about 0.1 eV too high for each Sn atom, as our fit to measured intermetallics also finds, with a wide scatter. That changes its energy above the hull only where elemental Sn is a competing phase."], "caution": "Some of these results are doubtful; see the notes after them.", "structure": {"cell": {"a": 11.816, "c": 5.708}, "sites": [["Au", "8f", 0.2939, 0, 0], ["Sn", "8g", 0.3607, 0, 0.5], ["Sn", "8i", 0.0921, 0.0921, 0.267], ["Sn", "8i", 0.2199, 0.2199, 0.8831]], "relaxed_in": "r²SCAN", "starting_structure": "a calculated one from the Alexandria database"}, "values": {"sites": {"Au": {"Vzz_1e21_V_per_m2": 8.49, "asymmetry": 0.35, "Vzz_axis": "at 87° to its shortest bond (to Sn)", "isotope": "197Au", "quadrupole_coupling_size_MHz": 112, "highest_NQR_line_MHz": 57.3}, "Sn1": {"Vzz_1e21_V_per_m2": -1.19, "asymmetry": 0.09}, "Sn2": {"Vzz_1e21_V_per_m2": -6.63, "asymmetry": 0.34}, "Sn3": {"Vzz_1e21_V_per_m2": 6.7, "asymmetry": 0.35}}}, "ground_state": {"method": "r²SCAN", "program": "dft", "energy_above_hull_meV_per_atom": 121, "magnetic_order": "none"}, "notes_on_the_results": {"notes": ["By Löwdin's projections in the DFT code, Au's d orbitals hold 9.58 electrons, and dxy + dx²−y² − (dxz + dyz)/2 − dz² is −0.04, with z along the axis of Vzz. These counts move charge from anions to cations, so they compare only between sites with like neighbours, and to about 0.03 electron. A positive imbalance makes Vzz more positive, but uneven p orbitals, which aren't counted, often outweigh it.", "The gradient at Au is less sure than the known error says. Those of linear gold(I) were 11 to 38% too small, and those of square-planar gold(III) up to 1.9 mm/s off, most of all where the measured one is near zero.", "At Sn1, Sn2 and Sn3, a coarser mesh of k-points may change the gradient by up to a quarter, or by 0.04 × 10²¹ V/m² where it is small.", "The remaining notes are on the crystal's structure and ground state.", "The crystal's relaxation moved far from the starting structure."]}, "run_times": {"this_property": ["r²SCAN single point with electric field gradients (16 atoms, 648 k-points): 4.9 min on 4 vCPUs (Intel Xeon).", "r²SCAN single point with electric field gradients on a coarser k-mesh as a check (16 atoms, 320 k-points): 72 s on 4 vCPUs (Intel Xeon).", "r²SCAN single point (16 atoms, 320 k-points): 25 s on 16 vCPUs (AMD EPYC).", "Together these used 31 vCPU-minutes."]}}